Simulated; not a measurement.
{"formula": "Ag2CdSiSe3S", "space_group": "Cm", "property": "infrared spectrum", "method": {"name": "r²SCAN+rVV10, from the harmonic vibrations at Γ and the Born charges, with the response to a field in r²SCAN", "program": "dft", "known_error": "In our tests of r²SCAN on 200 measured infrared and Raman lines of 41 crystals, half of the frequencies were within 1.6% and nine in ten within 7%, soft ones worst, but no intensity was compared with a measurement."}, "notes": ["By symmetry, the optical modes are 12A′ + 9A″, seen in both Raman and infrared spectra.", "Only a few kinds of bond are examined in naming a mode's motion, so it may also stretch others.", "The lines are at their harmonic, transverse frequencies. Stability away from Γ wasn't calculated. Intensities are areas, averaged over directions and for a mole of the formula as it's written. A relative one has the largest as 100. Brackets give the direction of the field that is absorbed. Only the main shares of the kinetic energy are given.", "The remaining notes are on the crystal's structure and ground state.", "r²SCAN+rVV10 puts Cu's and Ag's filled d levels too high, so such a compound's gap is typically 0.6 to 1.1 eV too narrow, and can close."], "structure": {"cell": {"a": 8.05, "b": 8.149, "c": 7.134, "beta": 123.69}, "sites": [["Ag", "4b", 0, 0.2303, 0], ["Cd", "2a", 0.5122, 0, 0.4839], ["Si", "2a", 1.0114, 0, 0.4836], ["Se", "2a", 0.6703, 0, 0.2408], ["Se", "4b", 0.1157, 0.2221, 0.7178], ["S", "2a", 0.1257, 0, 0.2758]], "relaxed_in": "r²SCAN+rVV10", "starting_structure": "a calculated one from the Open Quantum Materials Database"}, "values": {"infrared_active_lines": 21, "strongest_line_cm-1": 480, "its_intensity_km_per_mol": 557, "total_intensity_km_per_mol": 1893, "highest_polar_longitudinal_frequency_cm-1": 503, "lines": [{"frequency_cm-1": 25, "symmetry": "A″ (∥ b)", "relative_intensity": 0, "raman_active": true, "kinetic_energy": "Ag 46%, Cd 28%, Se 25%"}, {"frequency_cm-1": 27, "symmetry": "A′ (⊥ b)", "relative_intensity": 0, "raman_active": true, "kinetic_energy": "Cd 39%, Ag 35%, Se 20%"}, {"frequency_cm-1": 41, "symmetry": "A″ (∥ b)", "relative_intensity": 0, "raman_active": true, "kinetic_energy": "Ag 78%, Se 16%"}, {"frequency_cm-1": 60, "symmetry": "A′ (⊥ b)", "relative_intensity": 0, "raman_active": true, "kinetic_energy": "Ag 84%"}, {"frequency_cm-1": 62, "symmetry": "A″ (∥ b)", "relative_intensity": 0, "raman_active": true, "kinetic_energy": "Ag 80%"}, {"frequency_cm-1": 72, "symmetry": "A′ (⊥ b)", "relative_intensity": 0, "raman_active": true, "kinetic_energy": "Cd 64%, Se 15%"}, {"frequency_cm-1": 123, "symmetry": "A′ (⊥ b)", "relative_intensity": 15, "raman_active": true, "kinetic_energy": "Ag 44%, Se 43%"}, {"frequency_cm-1": 130, "symmetry": "A″ (∥ b)", "relative_intensity": 20, "raman_active": true, "kinetic_energy": "Se 47%, Ag 24%, Cd 23%"}, {"frequency_cm-1": 135, "symmetry": "A′ (⊥ b)", "relative_intensity": 18, "raman_active": true, "kinetic_energy": "Se 45%, Ag 37%"}, {"frequency_cm-1": 157, "symmetry": "A″ (∥ b)", "relative_intensity": 0, "raman_active": true, "kinetic_energy": "Se 86%"}, {"frequency_cm-1": 169, "symmetry": "A′ (⊥ b)", "relative_intensity": 5, "raman_active": true, "kinetic_energy": "Se 76%, Cd 19%"}, {"frequency_cm-1": 175, "symmetry": "A″ (∥ b)", "relative_intensity": 9, "raman_active": true, "kinetic_energy": "Se 71%, Cd 23%"}, {"frequency_cm-1": 176, "symmetry": "A′ (⊥ b)", "relative_intensity": 2, "raman_active": true, "kinetic_energy": "Se 77%"}, {"frequency_cm-1": 179, "symmetry": "A″ (∥ b)", "relative_intensity": 1, "raman_active": true, "kinetic_energy": "Se 79%, Ag 16%"}, {"frequency_cm-1": 195, "symmetry": "A′ (⊥ b)", "relative_intensity": 2, "raman_active": true, "kinetic_energy": "Se 76%"}, {"frequency_cm-1": 250, "symmetry": "A″ (∥ b)", "relative_intensity": 5, "raman_active": true, "kinetic_energy": "S 81%"}, {"frequency_cm-1": 262, "symmetry": "A′ (⊥ b)", "relative_intensity": 9, "raman_active": true, "kinetic_energy": "S 84%"}, {"frequency_cm-1": 266, "symmetry": "A′ (⊥ b)", "relative_intensity": 0, "raman_active": true, "kinetic_energy": "Se 41%, S 40%, Si 17%"}, {"frequency_cm-1": 386, "symmetry": "A″ (∥ b)", "relative_intensity": 75, "raman_active": true, "kinetic_energy": "Si 84%, Se 16%", "motion": "stretches Si–Se"}, {"frequency_cm-1": 398, "symmetry": "A′ (⊥ b)", "relative_intensity": 76, "raman_active": true, "kinetic_energy": "Si 82%", "motion": "stretches Si–Se"}, {"frequency_cm-1": 480, "symmetry": "A′ (⊥ b)", "relative_intensity": 100, "raman_active": true, "kinetic_energy": "Si 61%, S 37%", "motion": "stretches Si–S"}]}, "ground_state": {"method": "r²SCAN+rVV10", "program": "dft", "energy_above_hull_meV_per_atom": 43, "magnetic_order": "none"}, "notes_on_the_results": {"notes": ["The Born charges, as means over directions and each element's atoms, are 1.13 for Ag, 2.35 for Cd, 2.79 for Si, −1.79 for Se and −2.03 for S. A line's dipole needn't follow from the mean Born charges, since their principal values run from 1.60 to 2.75 for Cd, from −2.83 to −1.10 for Se and from −3.21 to −1.32 for S."]}, "run_times": {"this_property": ["r²SCAN+rVV10 finite-difference Γ-point phonons with their ground state (8 atoms, 128 k-points): 1.9 min on 16 vCPUs (AMD EPYC).", "r²SCAN DFPT permittivity and Born charges with their ground state (8 atoms, 128 k-points, 432-point k-mesh for the density and further k-points of its own for the field's response): 2.3 min on 16 vCPUs (AMD EPYC).", "Together these used 66 vCPU-minutes."]}}